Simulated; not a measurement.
{"formula": "Ag2CuHF6", "space_group": "Pmn2_1", "property": "magnetic ordering temperature, exchange couplings and magnons", "method": {"name": "r²SCAN+U (U = 3 eV on Cu) fit to collinear orders' energies, with a classical Monte Carlo", "program": "The DFT code and UppASD 6.0.2", "known_error": "Our tests had too few crystals with such spins to give its error."}, "notes": ["The Curie–Weiss temperature is much rougher than an ordering temperature, and can have the wrong sign where couplings compete.", "With a U the couplings and magnons may still be too strong. Classical spins order too low, which can hide that in the temperature.", "The remaining notes are on the crystal's structure and ground state.", "r²SCAN+U can choose the wrong magnetic order, or give one to a crystal that really has none.", "Where Cu is beyond divalent, the gap and the moments can be false: r²SCAN with a U gave both to LaCuO₃, whose films are paramagnetic metals (Wang et al., arXiv:2504.07369, 2025)."], "caution": "Some of these results are doubtful; see the notes after them.", "values": {"curie_temperature_K": null}, "structure": {"cell": {"a": 9.4, "b": 6.033, "c": 4.592}, "sites": [["Ag", "4b", 0.1985, 0.231, 0], ["Cu", "2a", 0, 0.7156, 0.0299], ["H", "2a", 0, 0.1749, 0.519], ["F", "2a", 0, 0.0806, 0.3389], ["F", "2a", 0, 0.3053, 0.763], ["F", "4b", 0.1421, 0.5592, 0.2293], ["F", "4b", 0.146, 0.8767, 0.8351]], "relaxed_in": "r²SCAN+U (U = 3 eV on Cu)", "starting_structure": "a calculated one from the Alexandria database"}, "ground_state": {"method": "r²SCAN+U", "program": "dft", "energy_above_hull_meV_per_atom": 48, "magnetic_order": "ferrimagnetic"}, "notes_on_the_results": {"notes": ["Without a U, this fit gave KCuF₃ five times its measured temperature, so with spins on Cu none of the figures below is given as a value.", "The couplings are from the energies of collinear orders, with the relaxed crystal held. 25 runs were made, in cells of up to 80 atoms, of which 5 are left out, for moments that changed their sizes or directions. The k-meshes have 24 to 48 points.", "They are fitted to E = −Σ J e·e over pairs of unit vectors, so a positive J favours parallel spins. There are 7 couplings, out to 4.1 Å, which take in those of longer bonds. Of the couplings, 1 is too small to tell from none, and taken as none. The fit misses the energies by 1.2 meV per spin, where those energies span 32 meV per spin. So large a misfit could hide weak couplings that matter, so the results are rough. The spins are Ag 0.5 and Cu 1.0 μB, by the orders' net moments. Divalent silver is like divalent copper, for which KCuF₃ came out over four times too warm, and it has hardly been tested here.", "The chief couplings in meV, each with the first atom's number of such neighbours and how their spins lie: Ag–Cu −1.5 (1 at 3.58 Å, opposed), −1.7 (1 at 3.63 Å, opposed), −2.7 (1 at 3.75 Å, opposed); Ag–Ag +35.9 (1 at 3.74 Å, parallel), +2.4 (2 at 3.74 Å, parallel), +1.4 (2 at 4.09 Å, parallel).", "All of one atom's couplings add up to: Ag +49.6, Cu +11.9 meV. In such a sum each counts as positive where it favours this order. In the model, parallel spins lie 7.9 meV per spin above this order, with the structure held.", "In the model this order is stable against every small turn, so no spiral, canting or other order lies lower.", "In a classical Monte Carlo (UppASD) it orders at 59 K, against 175 K in mean field. The Curie–Weiss temperature is +27 K for these classical spins.", "Magnons, by UppASD's linear spin-wave theory without anisotropy: their band is 371 meV wide, and long waves travel at 18 km/s in the fastest direction and 9.2 in the slowest. The highest magnons lie above this calculation's gap of about 0.31 eV, though the theory assumes that they lie far below the electrons' own excitations. So their bandwidth may be far too high.", "With the same couplings, quantum spins that all had one S would have mean-field and Curie–Weiss temperatures (S + 1)/S times as large as these classical ones. But the model's moments differ in size, and if the real spins do too, no such factor holds.", "The remaining notes are on the crystal's structure and ground state.", "The crystal's relaxation began in space group P2_1/c with 20 atoms in the primitive cell, and didn't keep that symmetry.", "The crystal has moments on Ag, which has no U, and in our tests on such compounds so narrow a gap in r²SCAN+U was typically a seventh of HSE06's."]}, "run_times": {"this_property": ["r²SCAN+U single point, 25 runs (spin-polarised): from 49 s (40 atoms, 48 k-points) to 11 min (80 atoms, 24 k-points) on 16 vCPUs, summing to 63 min.", "UppASD, classical Heisenberg Monte Carlo temperature scan with the model's ground state and spin waves (12 spins and 44 couplings per cell, supercells of some thousands of spins): 27 s on 16 vCPUs (AMD EPYC).", "Together these used 17 vCPU-hours."]}}